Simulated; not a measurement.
{"material": "amorphous Ga₁O₁.₀₉N₀.₂₇ on GaN", "family": "amorphous insulators on GaN and silicon carbide", "design": {"channel": "GaN", "host": "Ga", "guest": null, "share": 0.3, "nitrogen": 0.2}, "what": "one periodic stack of amorphous Ga₁O₁.₀₉N₀.₂₇ and GaN(0001), with two interfaces", "formula": "Ga177H18N137O69", "method": "Quenched from the melt with the learned potential PET-MAD, and partly relaxed in r²SCAN with the channel's inner planes held. The barriers use this stack's line-up, HSE06 edges for the channel, and dielectric-dependent PBE0 edges for the vibrating glass. The channel is two mirrored halves, whose backs are capped with hydrogen and face each other across a gap.", "check_against_measurements": {"summary": "Barriers for holes were compared with 18 photoemission values from three groups, mostly of simple oxides on GaN. A change of insulator within one group's values was 0.63 eV off, against 1.03 eV for predicting no change, but among the metal oxides alone it was hardly better than predicting no change. Barriers for electrons failed the same check (1.6 eV off, no better than no change), and oxynitrides, the interface's own dipole and the other properties are unchecked.", "properties": {"barrier for holes": {"bar": "missed, with an error in a change of 0.63 eV, where 0.5 was allowed and predicting no change gives 1.03", "least_change_taken_as_resolved": "0.65 eV"}}, "failed": {"barrier for electrons": "an error in a change of 1.63 eV, against a bar of 0.50 and 1.60 for predicting no change"}}, "known_limit": "Against 12 measured cases on GaN and SiC, ten of this method's conduction edges were within about 0.8 eV, as often high as low. MgO's was about 3 eV too low, and that of an oxide of Al and Ti 1.5 eV too high. So a change in the barrier for electrons between insulators was no better than predicting none.", "caveats": ["By our own rule, a cell is partly crystallised if its cations' strongest Bragg peak is over half a perfect crystal's. Glassy ones have 0.15 to 0.4 of it, and some lie between.", "The hybrid's gaps of these glasses can miss those of real films by about 2 eV either way. Silica's is 9.9 eV against a measured 8.9 (Afanas'ev and Stesmans, 2000), and MgO's barriers on GaN are 2.3 eV for holes and 0.1 for electrons, against a measured 1.2 and 2.8 (Supardan and colleagues, 2019)."], "against_photoemission": "This very pair wasn't compared. In the check's Ga₂O₃ on GaN, the insulator's conduction edge over the channel's valence edge is 0.38 eV below one group's measured value, and the barrier for holes is within 0.1 eV of one group's measured value. Nitrogen moves the valence edge, and this design may miss by another amount.", "quench_ps": 13.8, "partly_crystallised": false, "strongest_bragg_peak_of_the_cations": 0.318, "barriers_ev": {"electrons": -0.029, "holes": 0.51}, "r2scan_gap_at_one_k_point_ev": 1.936, "largest_force_left_ev_angstrom": 0.093, "structure_from_learned_potential": {"lattice_angstrom": [[9.567, 5.524, 0.0], [-9.567, 5.524, 0.0], [0.0, 0.0, 47.561]], "sites_fractional": [["Ga", 0.0011, 0.508, 0.5874], ["Ga", 0.1714, 0.8391, 0.5896], ["Ga", 0.9986, 0.0068, 0.5904], ["Ga", 0.1718, 0.3412, 0.5898], ["Ga", 0.3336, 0.6714, 0.5924], ["Ga", 0.3373, 0.179, 0.589], ["Ga", 0.5027, 0.5074, 0.5927], ["Ga", 0.6675, 0.8367, 0.591], ["Ga", 0.4979, 0.005, 0.5899], ["Ga", 0.6649, 0.3403, 0.5886], ["Ga", 0.8365, 0.6722, 0.5893], ["Ga", 0.8309, 0.1672, 0.5895], ["N", 0.1703, 0.6727, 0.5759], ["N", 0.3337, 0.008, 0.5767], ["N", 0.1652, 0.1714, 0.5764], ["N", 0.3374, 0.5067, 0.5771], ["N", 0.5008, 0.8386, 0.5778], ["N", 0.502, 0.3439, 0.5756], ["N", 0.6683, 0.6709, 0.5771], ["N", 0.8321, 0.0021, 0.5762], ["N", 0.6654, 0.171, 0.5764], ["N", 0.8329, 0.5046, 0.5755], ["N", 0.0041, 0.8413, 0.5773], ["N", 0.0009, 0.3373, 0.5769], ["Ga", 0.1682, 0.6676, 0.5352], ["Ga", 0.3335, 0.0011, 0.5354], ["Ga", 0.1661, 0.1671, 0.5354], ["Ga", 0.3346, 0.5012, 0.536], ["Ga", 0.5001, 0.8336, 0.5362], ["Ga", 0.5003, 0.3355, 0.5352], ["Ga", 0.6661, 0.6666, 0.5359], ["Ga", 0.833, 0.9997, 0.5354], ["Ga", 0.6664, 0.167, 0.5354], ["Ga", 0.8329, 0.5004, 0.5348], ["Ga", 0.0007, 0.8346, 0.5357], ["Ga", 0.0003, 0.3333, 0.5355], ["N", 0.0, 0.5, 0.5219], ["N", 0.1667, 0.8333, 0.5219], ["N", 0.0, 0.0, 0.5219], ["N", 0.1667, 0.3333, 0.5219], ["N", 0.3333, 0.6667, 0.5219], ["N", 0.3333, 0.1667, 0.5219], ["N", 0.5, 0.5, 0.5219], ["N", 0.6667, 0.8333, 0.5219], ["N", 0.5, 0.0, 0.5219], ["N", 0.6667, 0.3333, 0.5219], ["N", 0.8333, 0.6667, 0.5219], ["N", 0.8333, 0.1667, 0.5219], ["Ga", 0.0, 0.5, 0.4807], ["Ga", 0.1667, 0.8333, 0.4807], ["Ga", 0.0, 0.0, 0.4807], ["Ga", 0.1667, 0.3333, 0.4807], ["Ga", 0.3333, 0.6667, 0.4807], ["Ga", 0.3333, 0.1667, 0.4807], ["Ga", 0.5, 0.5, 0.4807], ["Ga", 0.6667, 0.8333, 0.4807], ["Ga", 0.5, 0.0, 0.4807], ["Ga", 0.6667, 0.3333, 0.4807], ["Ga", 0.8333, 0.6667, 0.4807], ["Ga", 0.8333, 0.1667, 0.4807], ["N", 0.1667, 0.6667, 0.4673], ["N", 0.3333, 1.0, 0.4673], ["N", 0.1667, 0.1667, 0.4673], ["N", 0.3333, 0.5, 0.4673], ["N", 0.5, 0.8333, 0.4673], ["N", 0.5, 0.3333, 0.4673], ["N", 0.6667, 0.6667, 0.4673], ["N", 0.8333, 1.0, 0.4673], ["N", 0.6667, 0.1667, 0.4673], ["N", 0.8333, 0.5, 0.4673], ["N", 0.0, 0.8333, 0.4673], ["N", 1.0, 0.3333, 0.4673], ["Ga", 0.1667, 0.6667, 0.4261], ["Ga", 0.3333, 1.0, 0.4261], ["Ga", 0.1667, 0.1667, 0.4261], ["Ga", 0.3333, 0.5, 0.4261], ["Ga", 0.5, 0.8333, 0.4261], ["Ga", 0.5, 0.3333, 0.4261], ["Ga", 0.6667, 0.6667, 0.4261], ["Ga", 0.8333, 1.0, 0.4261], ["Ga", 0.6667, 0.1667, 0.4261], ["Ga", 0.8333, 0.5, 0.4261], ["Ga", 0.0, 0.8333, 0.4261], ["Ga", 1.0, 0.3333, 0.4261], ["N", 0.0, 0.5, 0.4127], ["N", 0.1667, 0.8333, 0.4127], ["N", 0.0, 0.0, 0.4127], ["N", 0.1667, 0.3333, 0.4127], ["N", 0.3333, 0.6667, 0.4127], ["N", 0.3333, 0.1667, 0.4127], ["N", 0.5, 0.5, 0.4127], ["N", 0.6667, 0.8333, 0.4127], ["N", 0.5, 0.0, 0.4127], ["N", 0.6667, 0.3333, 0.4127], ["N", 0.8333, 0.6667, 0.4127], ["N", 0.8333, 0.1667, 0.4127], ["Ga", 0.0, 0.5, 0.3715], ["Ga", 0.1667, 0.8333, 0.3715], ["Ga", 0.0, 0.0, 0.3715], ["Ga", 0.1667, 0.3333, 0.3715], ["Ga", 0.3333, 0.6667, 0.3715], ["Ga", 0.3333, 0.1667, 0.3715], ["Ga", 0.5, 0.5, 0.3715], ["Ga", 0.6667, 0.8333, 0.3715], ["Ga", 0.5, 0.0, 0.3715], ["Ga", 0.6667, 0.3333, 0.3715], ["Ga", 0.8333, 0.6667, 0.3715], ["Ga", 0.8333, 0.1667, 0.3715], ["N", 0.1667, 0.6667, 0.358], ["N", 0.3333, 1.0, 0.358], ["N", 0.1667, 0.1667, 0.358], ["N", 0.3333, 0.5, 0.358], ["N", 0.5, 0.8333, 0.358], ["N", 0.5, 0.3333, 0.358], ["N", 0.6667, 0.6667, 0.358], ["N", 0.8333, 1.0, 0.358], ["N", 0.6667, 0.1667, 0.358], ["N", 0.8333, 0.5, 0.358], ["N", 0.0, 0.8333, 0.358], ["N", 1.0, 0.3333, 0.358], ["H", 0.3333, 1.0, 0.3366], ["H", 0.1667, 0.1667, 0.3366], ["H", 0.3333, 0.5, 0.3366], ["H", 0.5, 0.8333, 0.3366], ["H", 0.6667, 0.6667, 0.3366], ["H", 0.6667, 0.1667, 0.3366], ["H", 0.8333, 0.5, 0.3366], ["H", 0.0, 0.8333, 0.3366], ["H", 1.0, 0.3333, 0.3366], ["Ga", 0.0005, 0.498, 0.0019], ["Ga", 0.1702, 0.8305, 0.9986], ["Ga", 0.9971, 0.9889, 0.9956], ["Ga", 0.1614, 0.3223, 0.0003], ["Ga", 0.332, 0.6619, 0.0038], ["Ga", 0.3337, 0.1592, 0.9997], ["Ga", 0.4973, 0.4939, 0.0009], ["Ga", 0.6647, 0.8284, 0.0001], ["Ga", 0.5038, 0.9979, 0.0008], ["Ga", 0.67, 0.3306, 0.9973], ["Ga", 0.832, 0.6639, 0.0014], ["Ga", 0.8352, 0.1623, 0.9993], ["N", 0.1664, 0.6655, 0.0145], ["N", 0.3339, 0.9955, 0.0135], ["N", 0.1633, 0.1548, 0.0125], ["N", 0.3286, 0.4904, 0.0142], ["N", 0.5007, 0.829, 0.0147], ["N", 0.5008, 0.328, 0.0123], ["N", 0.6636, 0.6613, 0.0137], ["N", 0.8351, 0.9943, 0.0125], ["N", 0.6725, 0.168, 0.0134], ["N", 0.8328, 0.4978, 0.0138], ["N", 0.0024, 0.8302, 0.0125], ["N", 0.9994, 0.3293, 0.0131], ["Ga", 0.1664, 0.6674, 0.0552], ["Ga", 0.3334, 0.9993, 0.0544], ["Ga", 0.1658, 0.1639, 0.0539], ["Ga", 0.3325, 0.498, 0.0551], ["Ga", 0.501, 0.8337, 0.0552], ["Ga", 0.5006, 0.3322, 0.054], ["Ga", 0.6662, 0.6663, 0.0548], ["Ga", 0.8344, 0.9994, 0.0538], ["Ga", 0.6681, 0.1677, 0.0542], ["Ga", 0.8325, 0.4992, 0.0546], ["Ga", 0.0011, 0.8342, 0.0539], ["Ga", 0.9997, 0.3323, 0.0546], ["N", 0.0, 0.5, 0.0681], ["N", 0.1667, 0.8333, 0.0681], ["N", 0.0, 0.0, 0.0681], ["N", 0.1667, 0.3333, 0.0681], ["N", 0.3333, 0.6667, 0.0681], ["N", 0.3333, 0.1667, 0.0681], ["N", 0.5, 0.5, 0.0681], ["N", 0.6667, 0.8333, 0.0681], ["N", 0.5, 0.0, 0.0681], ["N", 0.6667, 0.3333, 0.0681], ["N", 0.8333, 0.6667, 0.0681], ["N", 0.8333, 0.1667, 0.0681], ["Ga", 0.0, 0.5, 0.1092], ["Ga", 0.1667, 0.8333, 0.1092], ["Ga", 0.0, 0.0, 0.1092], ["Ga", 0.1667, 0.3333, 0.1092], ["Ga", 0.3333, 0.6667, 0.1092], ["Ga", 0.3333, 0.1667, 0.1092], ["Ga", 0.5, 0.5, 0.1092], ["Ga", 0.6667, 0.8333, 0.1092], ["Ga", 0.5, 0.0, 0.1092], ["Ga", 0.6667, 0.3333, 0.1092], ["Ga", 0.8333, 0.6667, 0.1092], ["Ga", 0.8333, 0.1667, 0.1092], ["N", 0.1667, 0.6667, 0.1227], ["N", 0.3333, 1.0, 0.1227], ["N", 0.1667, 0.1667, 0.1227], ["N", 0.3333, 0.5, 0.1227], ["N", 0.5, 0.8333, 0.1227], ["N", 0.5, 0.3333, 0.1227], ["N", 0.6667, 0.6667, 0.1227], ["N", 0.8333, 1.0, 0.1227], ["N", 0.6667, 0.1667, 0.1227], ["N", 0.8333, 0.5, 0.1227], ["N", 0.0, 0.8333, 0.1227], ["N", 1.0, 0.3333, 0.1227], ["Ga", 0.1667, 0.6667, 0.1638], ["Ga", 0.3333, 1.0, 0.1638], ["Ga", 0.1667, 0.1667, 0.1638], ["Ga", 0.3333, 0.5, 0.1638], ["Ga", 0.5, 0.8333, 0.1638], ["Ga", 0.5, 0.3333, 0.1638], ["Ga", 0.6667, 0.6667, 0.1638], ["Ga", 0.8333, 1.0, 0.1638], ["Ga", 0.6667, 0.1667, 0.1638], ["Ga", 0.8333, 0.5, 0.1638], ["Ga", 0.0, 0.8333, 0.1638], ["Ga", 1.0, 0.3333, 0.1638], ["N", 0.0, 0.5, 0.1773], ["N", 0.1667, 0.8333, 0.1773], ["N", 0.0, 0.0, 0.1773], ["N", 0.1667, 0.3333, 0.1773], ["N", 0.3333, 0.6667, 0.1773], ["N", 0.3333, 0.1667, 0.1773], ["N", 0.5, 0.5, 0.1773], ["N", 0.6667, 0.8333, 0.1773], ["N", 0.5, 0.0, 0.1773], ["N", 0.6667, 0.3333, 0.1773], ["N", 0.8333, 0.6667, 0.1773], ["N", 0.8333, 0.1667, 0.1773], ["Ga", 0.0, 0.5, 0.2184], ["Ga", 0.1667, 0.8333, 0.2184], ["Ga", 0.0, 0.0, 0.2184], ["Ga", 0.1667, 0.3333, 0.2184], ["Ga", 0.3333, 0.6667, 0.2184], ["Ga", 0.3333, 0.1667, 0.2184], ["Ga", 0.5, 0.5, 0.2184], ["Ga", 0.6667, 0.8333, 0.2184], ["Ga", 0.5, 0.0, 0.2184], ["Ga", 0.6667, 0.3333, 0.2184], ["Ga", 0.8333, 0.6667, 0.2184], ["Ga", 0.8333, 0.1667, 0.2184], ["N", 0.1667, 0.6667, 0.2319], ["N", 0.3333, 1.0, 0.2319], ["N", 0.1667, 0.1667, 0.2319], ["N", 0.3333, 0.5, 0.2319], ["N", 0.5, 0.8333, 0.2319], ["N", 0.5, 0.3333, 0.2319], ["N", 0.6667, 0.6667, 0.2319], ["N", 0.8333, 1.0, 0.2319], ["N", 0.6667, 0.1667, 0.2319], ["N", 0.8333, 0.5, 0.2319], ["N", 0.0, 0.8333, 0.2319], ["N", 1.0, 0.3333, 0.2319], ["H", 0.3333, 1.0, 0.2533], ["H", 0.1667, 0.1667, 0.2533], ["H", 0.3333, 0.5, 0.2533], ["H", 0.5, 0.8333, 0.2533], ["H", 0.6667, 0.6667, 0.2533], ["H", 0.6667, 0.1667, 0.2533], ["H", 0.8333, 0.5, 0.2533], ["H", 0.0, 0.8333, 0.2533], ["H", 1.0, 0.3333, 0.2533], ["Ga", 0.3697, 0.6378, 0.721], ["Ga", 0.3109, 0.4991, 0.8957], ["O", 0.4525, 0.6804, 0.9108], ["O", 0.6833, 0.7915, 0.7948], ["Ga", 0.7227, 0.1683, 0.8276], ["Ga", 0.993, 0.3459, 0.6383], ["O", 0.0758, 0.7183, 0.7432], ["O", 0.3192, 0.2678, 0.7673], ["O", 0.2612, 0.1125, 0.874], ["Ga", 0.8975, 0.7581, 0.8732], ["O", 0.2892, 0.3441, 0.913], ["Ga", 0.0405, 0.6006, 0.7102], ["O", 0.3365, 0.8068, 0.8658], ["O", 0.21, 0.9329, 0.8355], ["O", 0.4489, 0.9767, 0.6848], ["O", 0.1473, 0.5231, 0.7246], ["Ga", 0.261, 0.1222, 0.835], ["Ga", 0.9204, 0.7082, 0.7592], ["Ga", 0.2398, 0.7769, 0.7644], ["O", 0.3125, 0.5153, 0.6873], ["O", 0.4376, 0.2492, 0.6807], ["O", 0.1692, 0.221, 0.6813], ["O", 0.1857, 0.5922, 0.9104], ["Ga", 0.6145, 0.6849, 0.8732], ["Ga", 0.7939, 0.9999, 0.8774], ["O", 0.3363, 0.6698, 0.6306], ["Ga", 0.8911, 0.4653, 0.8451], ["Ga", 0.0431, 0.59, 0.8904], ["O", 0.0518, 0.9892, 0.7159], ["O", 0.0226, 0.4197, 0.8315], ["O", 0.614, 0.5048, 0.7922], ["O", 0.6835, 0.2445, 0.678], ["O", 0.9546, 0.6386, 0.9188], ["Ga", 0.018, 0.3819, 0.751], ["Ga", 0.6643, 0.1808, 0.6418], ["Ga", 0.2659, 0.9346, 0.8758], ["Ga", 0.6642, 0.0027, 0.9466], ["O", 0.4665, 0.4901, 0.9616], ["N", 0.0353, 0.7154, 0.6827], ["Ga", 0.3692, 0.0039, 0.9447], ["Ga", 0.4727, 0.8397, 0.8381], ["Ga", 0.3529, 0.5338, 0.6475], ["Ga", 0.2392, 0.1139, 0.6982], ["Ga", 0.5933, 0.9552, 0.701], ["Ga", 0.7826, 0.9754, 0.7805], ["O", 0.8601, 0.4431, 0.7121], ["O", 0.6713, 0.5263, 0.6751], ["O", 0.6962, 0.837, 0.6295], ["O", 0.3693, 0.7798, 0.7412], ["Ga", 0.3282, 0.9456, 0.6532], ["O", 0.9997, 0.3729, 0.6756], ["O", 0.828, 0.8374, 0.6729], ["Ga", 0.7902, 0.7988, 0.9413], ["Ga", 0.1461, 0.2309, 0.7861], ["O", 0.8327, 0.6718, 0.9617], ["O", 0.5813, 0.3769, 0.7333], ["O", 0.9256, 0.4035, 0.8819], ["Ga", 0.1769, 0.5193, 0.81], ["Ga", 0.5008, 0.0058, 0.7935], ["O", 0.1818, 0.8193, 0.6285], ["O", 0.6414, 0.1287, 0.7265], ["N", 0.9803, 0.2429, 0.7232], ["Ga", 0.3254, 0.3134, 0.9471], ["O", 0.8432, 0.1462, 0.8511], ["N", 0.6481, 0.8175, 0.9593], ["O", 0.7613, 0.7382, 0.903], ["O", 0.4605, 0.5148, 0.8716], ["N", 0.7258, 0.3369, 0.8306], ["Ga", 0.9951, 0.1437, 0.9393], ["Ga", 0.3719, 0.1344, 0.761], ["O", 0.3375, 0.1573, 0.9592], ["O", 0.1697, 0.3612, 0.63], ["O", 0.8433, 0.1378, 0.9598], ["O", 0.1382, 0.3909, 0.7787], ["Ga", 0.4815, 0.6734, 0.7873], ["O", 0.1992, 0.3981, 0.8651], ["O", 0.3193, 0.6448, 0.9648], ["Ga", 0.8252, 0.9936, 0.6506], ["N", 0.1921, 0.8337, 0.9572], ["O", 0.3393, 0.2271, 0.6261], ["N", 0.9303, 0.7405, 0.7967], ["O", 0.5273, 0.0347, 0.8326], ["O", 0.7681, 0.0538, 0.6836], ["Ga", 0.5278, 0.3723, 0.6514], ["N", 0.978, 0.1426, 0.8991], ["Ga", 0.135, 0.3605, 0.6966], ["O", 0.3506, 0.0921, 0.7242], ["O", 0.0867, 0.89, 0.8983], ["Ga", 0.7124, 0.2243, 0.7618], ["Ga", 0.6641, 0.7416, 0.73], ["Ga", 0.7074, 0.6795, 0.6495], ["Ga", 0.4774, 0.6584, 0.9483], ["Ga", 0.9511, 0.0649, 0.7318], ["N", 0.8259, 0.17, 0.6299], ["O", 0.8716, 0.3869, 0.7665], ["O", 0.4905, 0.0277, 0.6293], ["O", 0.8549, 0.6748, 0.6282], ["O", 0.6406, 0.3263, 0.6274], ["N", 0.9752, 0.9585, 0.9523], ["N", 0.6075, 0.8464, 0.8636], ["O", 0.9946, 0.5096, 0.6267], ["Ga", 0.7269, 0.5003, 0.71], ["Ga", 0.9486, 0.8136, 0.6966], ["O", 0.9265, 0.935, 0.8625], ["N", 0.5182, 0.0112, 0.9624], ["N", 0.5147, 0.5257, 0.6338], ["O", 0.159, 0.2015, 0.823], ["O", 0.7339, 0.6579, 0.8485], ["Ga", 0.8359, 0.2565, 0.6984], ["Ga", 0.8482, 0.5167, 0.9474], ["Ga", 0.7519, 0.6814, 0.8102], ["O", 0.1478, 0.2775, 0.9619], ["N", 0.8082, 0.6902, 0.7272], ["O", 0.6978, 0.363, 0.9595], ["O", 0.5515, 0.7718, 0.7036], ["Ga", 0.1764, 0.1486, 0.6457], ["Ga", 0.3506, 0.42, 0.8402], ["Ga", 0.0496, 0.8405, 0.9366], ["O", 0.0089, 0.5211, 0.9631], ["O", 0.3824, 0.9607, 0.9072], ["Ga", 0.5898, 0.3483, 0.8122], ["O", 0.9827, 0.0768, 0.7722], ["N", 0.4886, 0.6046, 0.7495], ["O", 0.7646, 0.9301, 0.7414], ["O", 0.6658, 0.9914, 0.9085], ["Ga", 0.0805, 0.0595, 0.8853], ["O", 0.1603, 0.676, 0.7981], ["O", 0.4211, 0.2958, 0.8293], ["Ga", 0.5004, 0.4427, 0.7581], ["Ga", 0.0055, 0.2991, 0.8677], ["Ga", 0.0109, 0.6714, 0.6449], ["O", 0.0012, 0.0436, 0.6298], ["Ga", 0.4842, 0.8601, 0.8945], ["O", 0.4478, 0.8174, 0.799], ["Ga", 0.0746, 0.7561, 0.8208], ["Ga", 0.5197, 0.1671, 0.7015], ["N", 0.7056, 0.0895, 0.7886], ["N", 0.993, 0.6618, 0.8571], ["Ga", 0.1772, 0.6549, 0.9461], ["N", 0.3619, 0.5588, 0.816], ["O", 0.546, 0.211, 0.7804], ["O", 0.2092, 0.0115, 0.6654], ["O", 0.3247, 0.9648, 0.7781]]}, "structure_after_r2scan": {"lattice_angstrom": [[9.567, 5.524, 0.0], [-9.567, 5.524, 0.0], [0.0, 0.0, 47.561]], "sites_fractional": [["Ga", 0.0004, 0.5077, 0.5877], ["Ga", 0.1703, 0.838, 0.5898], ["Ga", 0.998, 0.0065, 0.5905], ["Ga", 0.171, 0.3408, 0.5898], ["Ga", 0.333, 0.6706, 0.5924], ["Ga", 0.3361, 0.178, 0.5892], ["Ga", 0.5017, 0.5063, 0.5928], ["Ga", 0.6673, 0.8361, 0.591], ["Ga", 0.4969, 0.0045, 0.5902], ["Ga", 0.6639, 0.3396, 0.5889], ["Ga", 0.8355, 0.6715, 0.5896], ["Ga", 0.8299, 0.1668, 0.5897], ["N", 0.1696, 0.6719, 0.576], ["N", 0.3328, 0.0073, 0.5768], ["N", 0.1646, 0.1713, 0.5765], ["N", 0.3366, 0.5059, 0.5771], ["N", 0.5004, 0.8383, 0.5779], ["N", 0.5009, 0.3427, 0.5758], ["N", 0.6677, 0.6702, 0.5771], ["N", 0.8319, 0.0021, 0.5762], ["N", 0.6644, 0.1706, 0.5765], ["N", 0.8321, 0.504, 0.5757], ["N", 0.0031, 0.8407, 0.5774], ["N", 0.0002, 0.3371, 0.5769], ["Ga", 0.1683, 0.6677, 0.5353], ["Ga", 0.3334, 0.0011, 0.5355], ["Ga", 0.1661, 0.1672, 0.5355], ["Ga", 0.3346, 0.5012, 0.5361], ["Ga", 0.5, 0.8336, 0.5363], ["Ga", 0.5003, 0.3355, 0.5353], ["Ga", 0.6661, 0.6665, 0.536], ["Ga", 0.833, 0.9997, 0.5355], ["Ga", 0.6662, 0.167, 0.5355], ["Ga", 0.8328, 0.5004, 0.535], ["Ga", 0.0007, 0.8346, 0.5358], ["Ga", 0.0004, 0.3334, 0.5355], ["N", 0.0, 0.5, 0.5219], ["N", 0.1667, 0.8333, 0.5219], ["N", 0.0, 0.0, 0.5219], ["N", 0.1667, 0.3333, 0.5219], ["N", 0.3333, 0.6667, 0.5219], ["N", 0.3333, 0.1667, 0.5219], ["N", 0.5, 0.5, 0.5219], ["N", 0.6667, 0.8333, 0.5219], ["N", 0.5, 0.0, 0.5219], ["N", 0.6667, 0.3333, 0.5219], ["N", 0.8333, 0.6667, 0.5219], ["N", 0.8333, 0.1667, 0.5219], ["Ga", 0.0, 0.5, 0.4807], ["Ga", 0.1667, 0.8333, 0.4807], ["Ga", 0.0, 0.0, 0.4807], ["Ga", 0.1667, 0.3333, 0.4807], ["Ga", 0.3333, 0.6667, 0.4807], ["Ga", 0.3333, 0.1667, 0.4807], ["Ga", 0.5, 0.5, 0.4807], ["Ga", 0.6667, 0.8333, 0.4807], ["Ga", 0.5, 0.0, 0.4807], ["Ga", 0.6667, 0.3333, 0.4807], ["Ga", 0.8333, 0.6667, 0.4807], ["Ga", 0.8333, 0.1667, 0.4807], ["N", 0.1667, 0.6667, 0.4673], ["N", 0.3333, 1.0, 0.4673], ["N", 0.1667, 0.1667, 0.4673], ["N", 0.3333, 0.5, 0.4673], ["N", 0.5, 0.8333, 0.4673], ["N", 0.5, 0.3333, 0.4673], ["N", 0.6667, 0.6667, 0.4673], ["N", 0.8333, 1.0, 0.4673], ["N", 0.6667, 0.1667, 0.4673], ["N", 0.8333, 0.5, 0.4673], ["N", 0.0, 0.8333, 0.4673], ["N", 1.0, 0.3333, 0.4673], ["Ga", 0.1667, 0.6667, 0.4261], ["Ga", 0.3333, 1.0, 0.4261], ["Ga", 0.1667, 0.1667, 0.4261], ["Ga", 0.3333, 0.5, 0.4261], ["Ga", 0.5, 0.8333, 0.4261], ["Ga", 0.5, 0.3333, 0.4261], ["Ga", 0.6667, 0.6667, 0.4261], ["Ga", 0.8333, 1.0, 0.4261], ["Ga", 0.6667, 0.1667, 0.4261], ["Ga", 0.8333, 0.5, 0.4261], ["Ga", 0.0, 0.8333, 0.4261], ["Ga", 1.0, 0.3333, 0.4261], ["N", 0.0, 0.5, 0.4127], ["N", 0.1667, 0.8333, 0.4127], ["N", 0.0, 0.0, 0.4127], ["N", 0.1667, 0.3333, 0.4127], ["N", 0.3333, 0.6667, 0.4127], ["N", 0.3333, 0.1667, 0.4127], ["N", 0.5, 0.5, 0.4127], ["N", 0.6667, 0.8333, 0.4127], ["N", 0.5, 0.0, 0.4127], ["N", 0.6667, 0.3333, 0.4127], ["N", 0.8333, 0.6667, 0.4127], ["N", 0.8333, 0.1667, 0.4127], ["Ga", 0.0, 0.5, 0.3715], ["Ga", 0.1667, 0.8333, 0.3715], ["Ga", 0.0, 0.0, 0.3715], ["Ga", 0.1667, 0.3333, 0.3715], ["Ga", 0.3333, 0.6667, 0.3715], ["Ga", 0.3333, 0.1667, 0.3715], ["Ga", 0.5, 0.5, 0.3715], ["Ga", 0.6667, 0.8333, 0.3715], ["Ga", 0.5, 0.0, 0.3715], ["Ga", 0.6667, 0.3333, 0.3715], ["Ga", 0.8333, 0.6667, 0.3715], ["Ga", 0.8333, 0.1667, 0.3715], ["N", 0.1667, 0.6667, 0.358], ["N", 0.3333, 1.0, 0.358], ["N", 0.1667, 0.1667, 0.358], ["N", 0.3333, 0.5, 0.358], ["N", 0.5, 0.8333, 0.358], ["N", 0.5, 0.3333, 0.358], ["N", 0.6667, 0.6667, 0.358], ["N", 0.8333, 1.0, 0.358], ["N", 0.6667, 0.1667, 0.358], ["N", 0.8333, 0.5, 0.358], ["N", 0.0, 0.8333, 0.358], ["N", 1.0, 0.3333, 0.358], ["H", 0.3333, 1.0, 0.3366], ["H", 0.1667, 0.1667, 0.3366], ["H", 0.3333, 0.5, 0.3366], ["H", 0.5, 0.8333, 0.3366], ["H", 0.6667, 0.6667, 0.3366], ["H", 0.6667, 0.1667, 0.3366], ["H", 0.8333, 0.5, 0.3366], ["H", 0.0, 0.8333, 0.3366], ["H", 1.0, 0.3333, 0.3366], ["Ga", 0.0007, 0.4982, 0.0018], ["Ga", 0.1701, 0.8306, 0.9984], ["Ga", 0.9965, 0.9885, 0.9952], ["Ga", 0.1615, 0.3222, 1.0], ["Ga", 0.3318, 0.6617, 0.0034], ["Ga", 0.3335, 0.1592, 0.9995], ["Ga", 0.4974, 0.4939, 0.0007], ["Ga", 0.6644, 0.8281, 0.9997], ["Ga", 0.5034, 0.9978, 0.0003], ["Ga", 0.6705, 0.3308, 0.9973], ["Ga", 0.8318, 0.6638, 0.0012], ["Ga", 0.8349, 0.1617, 0.999], ["N", 0.1667, 0.6658, 0.0144], ["N", 0.3339, 0.9958, 0.0134], ["N", 0.1631, 0.1546, 0.0124], ["N", 0.3285, 0.4904, 0.0141], ["N", 0.5005, 0.829, 0.0145], ["N", 0.5007, 0.328, 0.0122], ["N", 0.6637, 0.6613, 0.0136], ["N", 0.8349, 0.994, 0.0124], ["N", 0.6725, 0.1675, 0.0132], ["N", 0.8334, 0.4984, 0.0138], ["N", 0.0023, 0.8302, 0.0123], ["N", 0.9993, 0.329, 0.0129], ["Ga", 0.1664, 0.6675, 0.0551], ["Ga", 0.3332, 0.9994, 0.0543], ["Ga", 0.1657, 0.1638, 0.0538], ["Ga", 0.3325, 0.498, 0.0549], ["Ga", 0.5009, 0.8337, 0.055], ["Ga", 0.5006, 0.3322, 0.0539], ["Ga", 0.6662, 0.6663, 0.0547], ["Ga", 0.8344, 0.9994, 0.0537], ["Ga", 0.6682, 0.1678, 0.054], ["Ga", 0.8325, 0.4993, 0.0545], ["Ga", 0.0011, 0.8343, 0.0538], ["Ga", 0.9997, 0.3323, 0.0544], ["N", 0.0, 0.5, 0.0681], ["N", 0.1667, 0.8333, 0.0681], ["N", 0.0, 0.0, 0.0681], ["N", 0.1667, 0.3333, 0.0681], ["N", 0.3333, 0.6667, 0.0681], ["N", 0.3333, 0.1667, 0.0681], ["N", 0.5, 0.5, 0.0681], ["N", 0.6667, 0.8333, 0.0681], ["N", 0.5, 0.0, 0.0681], ["N", 0.6667, 0.3333, 0.0681], ["N", 0.8333, 0.6667, 0.0681], ["N", 0.8333, 0.1667, 0.0681], ["Ga", 0.0, 0.5, 0.1092], ["Ga", 0.1667, 0.8333, 0.1092], ["Ga", 0.0, 0.0, 0.1092], ["Ga", 0.1667, 0.3333, 0.1092], ["Ga", 0.3333, 0.6667, 0.1092], ["Ga", 0.3333, 0.1667, 0.1092], ["Ga", 0.5, 0.5, 0.1092], ["Ga", 0.6667, 0.8333, 0.1092], ["Ga", 0.5, 0.0, 0.1092], ["Ga", 0.6667, 0.3333, 0.1092], ["Ga", 0.8333, 0.6667, 0.1092], ["Ga", 0.8333, 0.1667, 0.1092], ["N", 0.1667, 0.6667, 0.1227], ["N", 0.3333, 1.0, 0.1227], ["N", 0.1667, 0.1667, 0.1227], ["N", 0.3333, 0.5, 0.1227], ["N", 0.5, 0.8333, 0.1227], ["N", 0.5, 0.3333, 0.1227], ["N", 0.6667, 0.6667, 0.1227], ["N", 0.8333, 1.0, 0.1227], ["N", 0.6667, 0.1667, 0.1227], ["N", 0.8333, 0.5, 0.1227], ["N", 0.0, 0.8333, 0.1227], ["N", 1.0, 0.3333, 0.1227], ["Ga", 0.1667, 0.6667, 0.1638], ["Ga", 0.3333, 1.0, 0.1638], ["Ga", 0.1667, 0.1667, 0.1638], ["Ga", 0.3333, 0.5, 0.1638], ["Ga", 0.5, 0.8333, 0.1638], ["Ga", 0.5, 0.3333, 0.1638], ["Ga", 0.6667, 0.6667, 0.1638], ["Ga", 0.8333, 1.0, 0.1638], ["Ga", 0.6667, 0.1667, 0.1638], ["Ga", 0.8333, 0.5, 0.1638], ["Ga", 0.0, 0.8333, 0.1638], ["Ga", 1.0, 0.3333, 0.1638], ["N", 0.0, 0.5, 0.1773], ["N", 0.1667, 0.8333, 0.1773], ["N", 0.0, 0.0, 0.1773], ["N", 0.1667, 0.3333, 0.1773], ["N", 0.3333, 0.6667, 0.1773], ["N", 0.3333, 0.1667, 0.1773], ["N", 0.5, 0.5, 0.1773], ["N", 0.6667, 0.8333, 0.1773], ["N", 0.5, 0.0, 0.1773], ["N", 0.6667, 0.3333, 0.1773], ["N", 0.8333, 0.6667, 0.1773], ["N", 0.8333, 0.1667, 0.1773], ["Ga", 0.0, 0.5, 0.2184], ["Ga", 0.1667, 0.8333, 0.2184], ["Ga", 0.0, 0.0, 0.2184], ["Ga", 0.1667, 0.3333, 0.2184], ["Ga", 0.3333, 0.6667, 0.2184], ["Ga", 0.3333, 0.1667, 0.2184], ["Ga", 0.5, 0.5, 0.2184], ["Ga", 0.6667, 0.8333, 0.2184], ["Ga", 0.5, 0.0, 0.2184], ["Ga", 0.6667, 0.3333, 0.2184], ["Ga", 0.8333, 0.6667, 0.2184], ["Ga", 0.8333, 0.1667, 0.2184], ["N", 0.1667, 0.6667, 0.2319], ["N", 0.3333, 1.0, 0.2319], ["N", 0.1667, 0.1667, 0.2319], ["N", 0.3333, 0.5, 0.2319], ["N", 0.5, 0.8333, 0.2319], ["N", 0.5, 0.3333, 0.2319], ["N", 0.6667, 0.6667, 0.2319], ["N", 0.8333, 1.0, 0.2319], ["N", 0.6667, 0.1667, 0.2319], ["N", 0.8333, 0.5, 0.2319], ["N", 0.0, 0.8333, 0.2319], ["N", 1.0, 0.3333, 0.2319], ["H", 0.3333, 1.0, 0.2533], ["H", 0.1667, 0.1667, 0.2533], ["H", 0.3333, 0.5, 0.2533], ["H", 0.5, 0.8333, 0.2533], ["H", 0.6667, 0.6667, 0.2533], ["H", 0.6667, 0.1667, 0.2533], ["H", 0.8333, 0.5, 0.2533], ["H", 0.0, 0.8333, 0.2533], ["H", 1.0, 0.3333, 0.2533], ["Ga", 0.368, 0.6365, 0.7211], ["Ga", 0.3086, 0.4976, 0.8952], ["O", 0.4496, 0.6794, 0.9104], ["O", 0.6809, 0.7904, 0.7944], ["Ga", 0.7195, 0.166, 0.8272], ["Ga", 0.9914, 0.3454, 0.6386], ["O", 0.0729, 0.7151, 0.7435], ["O", 0.3164, 0.2662, 0.7672], ["O", 0.2584, 0.1118, 0.8737], ["Ga", 0.8951, 0.7559, 0.8725], ["O", 0.2866, 0.343, 0.9129], ["Ga", 0.0384, 0.5984, 0.7105], ["O", 0.3334, 0.8061, 0.8653], ["O", 0.2064, 0.9315, 0.8352], ["O", 0.4475, 0.9762, 0.6848], ["O", 0.1456, 0.5211, 0.7247], ["Ga", 0.2574, 0.1205, 0.8348], ["Ga", 0.9169, 0.7044, 0.7592], ["Ga", 0.2375, 0.7751, 0.7644], ["O", 0.3094, 0.5138, 0.6872], ["O", 0.4352, 0.2475, 0.6807], ["O", 0.167, 0.22, 0.6813], ["O", 0.1829, 0.5897, 0.9101], ["Ga", 0.6116, 0.683, 0.8728], ["Ga", 0.7905, 0.9971, 0.8767], ["O", 0.3354, 0.6673, 0.6306], ["Ga", 0.888, 0.4623, 0.8449], ["Ga", 0.0402, 0.5874, 0.89], ["O", 0.0487, 0.9874, 0.7158], ["O", 0.0201, 0.418, 0.8312], ["O", 0.6113, 0.503, 0.7921], ["O", 0.6814, 0.2437, 0.6782], ["O", 0.9536, 0.637, 0.9186], ["Ga", 0.015, 0.3799, 0.751], ["Ga", 0.663, 0.1797, 0.6422], ["Ga", 0.2635, 0.9341, 0.8753], ["Ga", 0.6625, 0.0004, 0.9461], ["O", 0.4645, 0.4898, 0.9615], ["N", 0.0342, 0.7139, 0.683], ["Ga", 0.3681, 0.0027, 0.9442], ["Ga", 0.4696, 0.8382, 0.8377], ["Ga", 0.351, 0.531, 0.6477], ["Ga", 0.2362, 0.112, 0.6983], ["Ga", 0.5914, 0.954, 0.7013], ["Ga", 0.7792, 0.9741, 0.7801], ["O", 0.8577, 0.4415, 0.7122], ["O", 0.6701, 0.5251, 0.6752], ["O", 0.6961, 0.836, 0.6294], ["O", 0.3668, 0.7783, 0.7411], ["Ga", 0.3261, 0.9449, 0.6535], ["O", 0.9971, 0.3709, 0.6759], ["O", 0.8273, 0.8361, 0.6728], ["Ga", 0.7879, 0.7968, 0.9409], ["Ga", 0.1431, 0.229, 0.786], ["O", 0.8303, 0.67, 0.9615], ["O", 0.5788, 0.3759, 0.7331], ["O", 0.9224, 0.4012, 0.8817], ["Ga", 0.1745, 0.5175, 0.8098], ["Ga", 0.4977, 0.0035, 0.7932], ["O", 0.1795, 0.819, 0.6286], ["O", 0.6399, 0.1279, 0.7265], ["N", 0.9772, 0.2408, 0.7232], ["Ga", 0.3243, 0.3128, 0.9467], ["O", 0.8395, 0.1439, 0.8508], ["N", 0.6463, 0.8157, 0.9591], ["O", 0.7592, 0.7369, 0.9025], ["O", 0.4577, 0.5126, 0.8713], ["N", 0.7224, 0.3343, 0.8304], ["Ga", 0.9934, 0.1409, 0.9389], ["Ga", 0.3696, 0.133, 0.761], ["O", 0.3371, 0.1567, 0.959], ["O", 0.1673, 0.36, 0.6299], ["O", 0.8417, 0.1345, 0.9597], ["O", 0.1356, 0.3889, 0.7786], ["Ga", 0.4787, 0.6715, 0.7872], ["O", 0.1953, 0.3954, 0.8649], ["O", 0.3187, 0.6464, 0.9645], ["Ga", 0.8235, 0.9921, 0.6508], ["N", 0.1914, 0.8333, 0.957], ["O", 0.3377, 0.2238, 0.6264], ["N", 0.9274, 0.7387, 0.7966], ["O", 0.5242, 0.033, 0.8324], ["O", 0.7657, 0.0525, 0.6836], ["Ga", 0.5271, 0.3716, 0.6517], ["N", 0.9742, 0.1398, 0.8988], ["Ga", 0.1319, 0.3585, 0.6968], ["O", 0.348, 0.0912, 0.7242], ["O", 0.0841, 0.8885, 0.898], ["Ga", 0.7101, 0.224, 0.7619], ["Ga", 0.6609, 0.7395, 0.7299], ["Ga", 0.7056, 0.678, 0.6498], ["Ga", 0.4755, 0.6578, 0.9478], ["Ga", 0.947, 0.0623, 0.7318], ["N", 0.8247, 0.1698, 0.63], ["O", 0.8692, 0.3872, 0.7661], ["O", 0.4887, 0.0274, 0.6295], ["O", 0.8531, 0.6733, 0.6284], ["O", 0.6392, 0.3249, 0.6276], ["N", 0.9733, 0.9557, 0.9522], ["N", 0.6038, 0.8438, 0.8631], ["O", 0.9941, 0.5096, 0.6269], ["Ga", 0.7253, 0.4998, 0.7103], ["Ga", 0.9461, 0.8112, 0.6968], ["O", 0.9243, 0.9331, 0.8622], ["N", 0.5167, 0.0092, 0.9619], ["N", 0.5131, 0.5239, 0.6339], ["O", 0.1546, 0.1991, 0.823], ["O", 0.7307, 0.656, 0.8482], ["Ga", 0.8334, 0.2548, 0.6987], ["Ga", 0.8466, 0.5158, 0.947], ["Ga", 0.749, 0.6801, 0.8099], ["O", 0.1463, 0.2752, 0.9617], ["N", 0.8058, 0.6892, 0.7272], ["O", 0.6978, 0.3617, 0.9595], ["O", 0.5488, 0.7704, 0.7034], ["Ga", 0.1747, 0.1474, 0.646], ["Ga", 0.3469, 0.4174, 0.8399], ["Ga", 0.0484, 0.8386, 0.9363], ["O", 0.0083, 0.5233, 0.9631], ["O", 0.3799, 0.9595, 0.9068], ["Ga", 0.587, 0.3463, 0.8121], ["O", 0.9794, 0.0756, 0.7721], ["N", 0.4859, 0.6029, 0.7495], ["O", 0.7602, 0.9281, 0.741], ["O", 0.6632, 0.9884, 0.908], ["Ga", 0.0774, 0.0576, 0.8849], ["O", 0.1574, 0.6737, 0.798], ["O", 0.4183, 0.2935, 0.8292], ["Ga", 0.4978, 0.4411, 0.7581], ["Ga", 0.0015, 0.2967, 0.8673], ["Ga", 0.0093, 0.6708, 0.6453], ["O", 0.9998, 0.0442, 0.6297], ["Ga", 0.4816, 0.8586, 0.8937], ["O", 0.4449, 0.8154, 0.7986], ["Ga", 0.0719, 0.7542, 0.8206], ["Ga", 0.5175, 0.1661, 0.7018], ["N", 0.7021, 0.0877, 0.7883], ["N", 0.9901, 0.659, 0.8568], ["Ga", 0.1763, 0.6551, 0.9456], ["N", 0.3591, 0.557, 0.8159], ["O", 0.5432, 0.2094, 0.7804], ["O", 0.2062, 0.0096, 0.6655], ["O", 0.3212, 0.9626, 0.7778]]}, "definitions": "The barrier for holes is the channel's valence edge less the insulator's, and that for electrons is the insulator's conduction edge less the channel's. By our own rule, the glass's valence edge passes over one filled level for every 20 anions, which in oxides usually puts it 0.2 to 0.7 eV under the highest, and with nitrogen can put it further. Its conduction edge passes over up to as many empty levels that are spread over fewer than ten atoms.", "run_times": ["r²SCAN and HSE06 on the channel's crystal (4 atoms): 11 s on 16 vCPUs (Intel Xeon).", "melt, quench and vibrations of the glass with PET-MAD, 6 runs (130 atoms): 6,587 to 6,992 s each on 4 vCPUs (AMD EPYC).", "r²SCAN relaxation of the glass in the DFT code, 6 runs (130 atoms): 190 to 612 s each on 16 vCPUs (AMD EPYC, Intel Xeon).", "levels of the glass in the DFT code, once with HSE06 and twice with dielectric-dependent PBE0, 6 runs (130 atoms): 542 to 1,882 s each on 16 vCPUs (AMD EPYC, Intel Xeon).", "melt and quench of the insulator on the channel with PET-MAD, 10 runs (311 atoms): 1,259 to 1,841 s each on 16 vCPUs (AMD EPYC).", "r²SCAN relaxation of the stack in the DFT code, 10 runs (401 atoms): 357 to 1,162 s each on 16 vCPUs (Intel Xeon)."]}